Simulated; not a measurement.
{"formula": "Pd2Au4Bi3", "space_group": "C2/m", "property": "orbital make-up of the electronic states", "method": {"name": "r²SCAN, with Löwdin's projections of the states", "program": "our DFT code", "known_error": "In our tests on 61 crystals, our DFT code and VASP agreed within 0.05 eV on a centre and 1 point on a share nine times in ten, but another choice of orbitals often changes a share by 10 to 60% of itself, and typically moves a centre by 0.1 eV, or by 0.3 for an early metal's d and 0.7 for a metal's p."}, "notes": ["Our DFT code projects the states on free atoms' orbitals, made orthogonal by Löwdin's method, and our own script averages over energy, so counts and shares are approximate.", "A shell's centre is the mean energy of the middle 80% of its filled states, over all its element's atoms, and its marks are the means around their 10% and 90% points. Its count includes its share of the bonds, so a formally empty shell has one too.", "Energies are from the Fermi level, and states are counted down to −12 eV, or −17 for Bi 6s and Bi 6p. A shell may have gaps between its marks, so its centre is a mean and needn't be a level. Weight in a distant band can pull a mark far out, and the centre too.", "Densities of states are of both spins, and are converged to about 5%, except beside narrow peaks and in dips. Those at the Fermi level are averaged over about 0.1 eV, so beside a steep edge they take in its tail.", "The rest of the states lies in shells that aren't named, such as most elements' outer s, or in no orbital, as between the atoms. Most metals' empty p shells aren't projected on, so their neighbours' counts and shares take in part of that weight.", "These states are calculated without spin–orbit coupling, which would split Au 5d and Bi 6p."], "values": {"filled_shells": {"Pd 4d": {"electrons_per_atom": 9.4, "centre_eV": -2.69, "lower_mark_eV": -4.7, "upper_mark_eV": -1.7}, "Au 5d": {"electrons_per_atom": 9.7, "centre_eV": -4.63, "lower_mark_eV": -5.9, "upper_mark_eV": -3.0}, "Bi 6s": {"electrons_per_atom": 1.9, "centre_eV": -11.12, "lower_mark_eV": -12.7, "upper_mark_eV": -3.1}, "Bi 6p": {"electrons_per_atom": 3.2, "centre_eV": -4.06, "lower_mark_eV": -6.8, "upper_mark_eV": -0.7}}, "states_at_the_fermi_level_per_eV_per_atom": 0.34, "mean_states_per_eV_per_atom_in_ranges_from_the_fermi_level": {"−1.5 to 0 eV": 0.35, "−0.3 to 0 eV": 0.36, "0 to 0.3 eV": 0.4, "0 to 1.5 eV": 0.39}, "shares_at_the_fermi_level_percent": {"Bi 6p": 48, "Pd 4d": 13, "Au 5d": 9, "Bi 6s": 3, "the rest": 27}, "states_at_the_fermi_level_per_eV_per_atom_of_its_element": {"Pd 4d": 0.2, "Au 5d": 0.071, "Bi 6s": 0.032, "Bi 6p": 0.5}}, "structure": {"cell": {"a": 9.479, "b": 3.745, "c": 11.376, "beta": 113.11}, "sites": [["Pd", "4i", 0.3344, 0, 0.7773], ["Au", "4i", 0.3288, 0, 0.1107], ["Au", "4i", 0.3313, 0, 0.4436], ["Bi", "2a", 0, 0, 0], ["Bi", "4i", 0.0034, 0, 0.6768]], "relaxed_in": "r²SCAN", "starting_structure": "a calculated one from the Alexandria database"}, "ground_state": {"method": "r²SCAN", "program": "our DFT code", "energy_above_hull_meV_per_atom": 134, "magnetic_order": "none"}, "notes_on_the_results": {"notes": ["Within 1.5 eV of the Fermi level the density of states, per eV and atom and averaged over about 0.1 eV, is highest (0.47) at the lower end of that range. Within 1.5 eV of the Fermi level it is lowest (0.26) at the upper end of that range."]}, "run_times": {"this_property": ["Our DFT code, r²SCAN single point with density of states (9 atoms, 10×10×10 k-mesh, 19×19×19 k-mesh for the density of states): 3.7 min on 16 vCPUs (Intel Xeon)."]}}